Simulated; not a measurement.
{"material": "amorphous Al₁O₁.₂₉N₀.₁₄ on 3C-SiC", "family": "amorphous insulators on silicon, germanium and other cubic channels", "design": {"channel": "3C-SiC", "host": "Al", "guest": null, "share": 0.2, "nitrogen": 0.1}, "what": "one periodic stack of amorphous Al₁O₁.₂₉N₀.₁₄ and 3C-SiC(001), with two interfaces", "formula": "Al42C60N8O71Si70", "method": "A stack is periodic, with two abrupt interfaces on 3C-SiC(001), and has no native oxide, interlayer, hydrogen or fixed charge. Both of the channel's faces end in Si. The insulator has just enough extra anions to take the electrons of the faces' cut bonds. The insulator was melted and quenched between the faces by the learned potential PET-MAD, with every mass set to 25 u, under restraints that keep the channel whole, its back bonds free of anions, the anions apart and the film unpolarised. Then r²SCAN relaxed it for up to about eight steps at one k-point, with the channel's inner planes held, and lined up the two sides by the potentials at their atoms. The insulator's edges are medians over 6 cells of the glass alone, which PET-MAD quenched and r²SCAN relaxed. They are from PBE0 with 1/ε∞ of exact exchange, in one snapshot of PET-MAD's zero-point and 300 K vibrations. The channel's edges are HSE06's at r²SCAN's lattice, with the valence edge raised as spin–orbit coupling raises r²SCAN's. The code is our DFT code, but for the channel's lattice and spin–orbit shift and the glass's ε∞, which are VASP's.", "check_against_measurements": {"summary": "This method failed its check, against internal photoemission from one group on 12 channels and photoemission from seven groups on silicon. Between channels, a change in the insulator's conduction edge over the channel's valence edge was 0.68 eV off (root mean square), where 0.5 was allowed and predicting no change gives 0.70. A change of insulator was 0.69 eV off for electrons, against 0.64, and 0.87 for holes, against 0.92. Without silica, both were about twice as far off as predicting no change. Against internal photoemission, the conduction edges of insulators other than silica lay 0.5 eV too low on silicon, on average, and 0.5 eV too high on germanium. Barriers for holes were 0.7 eV too high on average, and Al₂O₃'s and HfO₂'s on silicon 0.9 to 2.3 eV too high. Nine of the alloy channels weren't compared, SiGe among them. The channel's gap, which the barrier for electrons subtracts, is unchecked, as are the density, the permittivity and the bonds.", "properties": {}}, "caveats": ["The potential feels no long-range field, and it sets where the ions near the interface end up, and so the interface's dipole. Melting eight pairs again in r²SCAN moved their mean barriers by up to 0.7 eV, and the standard errors leave that out.", "A stack has a gap if r²SCAN gives it over 0.3 eV at its one k-point. The others are averaged in, and the mean is unsound if they are the majority.", "By our own rule, a cell is partly crystallised if its cations' strongest Bragg peak is over half a perfect crystal's. Glassy ones have 0.15 to 0.4 of it, and some lie between.", "The hybrid's gaps of these glasses can miss those of real films by about 2 eV either way. Silica's is 9.9 eV against a measured 8.9 (Afanas'ev and Stesmans, 2000)."], "this_stack": {"electron_barrier_ev": 2.474, "hole_barrier_ev": 1.786, "r2scan_gap_at_one_k_point_ev": 2.286}, "mean_of_all_stacks": {"electron_barrier_ev": 2.34, "hole_barrier_ev": 1.918, "percent_with_a_gap": 100.0}, "partly_crystallised": false, "strongest_bragg_peak_of_the_cations": 0.238, "mean_atom_of_the_channel_faces": {"bonds_to_insulator_anions": 2.1, "bonds_to_insulator_cations": 0.05, "bonds_along_the_face": 0.0, "share_with_under_four_bonds": 0.0}, "largest_force_left_ev_angstrom": 0.082, "quench_ps": 13.8, "structure_from_learned_potential": {"lattice_angstrom": [[8.708, 4.354, 0.0], [-4.354, 8.708, 0.0], [0.0, 0.0, 29.941]], "sites_fractional": [["Si", 0.9966, 0.9948, 0.4336], ["Si", 0.2929, 0.0946, 0.4522], ["Si", 0.1865, 0.3927, 0.4317], ["Si", 0.4717, 0.5057, 0.4422], ["Si", 0.3952, 0.8051, 0.4324], ["Si", 0.7006, 0.8959, 0.4348], ["Si", 0.6074, 0.2079, 0.4371], ["Si", 0.893, 0.2994, 0.4384], ["Si", 0.8298, 0.6037, 0.4335], ["Si", 0.1117, 0.7015, 0.431], ["C", 0.2459, 0.2403, 0.4025], ["C", 0.3471, 0.9577, 0.4017], ["C", 0.4501, 0.6505, 0.4005], ["C", 0.5485, 0.3593, 0.4035], ["C", 0.6536, 0.0512, 0.4015], ["C", 0.7546, 0.7487, 0.4], ["C", 0.8566, 0.4483, 0.3994], ["C", 0.944, 0.1491, 0.4014], ["C", 0.0509, 0.8502, 0.3977], ["C", 0.148, 0.5472, 0.3972], ["Si", 0.0999, 0.1969, 0.3645], ["Si", 0.2032, 0.9045, 0.3633], ["Si", 0.3014, 0.5988, 0.3624], ["Si", 0.3972, 0.2985, 0.3658], ["Si", 0.4978, 0.0022, 0.3648], ["Si", 0.6004, 0.6979, 0.3637], ["Si", 0.6984, 0.4029, 0.3648], ["Si", 0.799, 0.1004, 0.3633], ["Si", 0.9014, 0.8005, 0.3619], ["Si", 0.0001, 0.4984, 0.3615], ["C", 0.15, 0.05, 0.3272], ["C", 0.45, 0.15, 0.3272], ["C", 0.35, 0.45, 0.3272], ["C", 0.65, 0.55, 0.3272], ["C", 0.55, 0.85, 0.3272], ["C", 0.85, 0.95, 0.3272], ["C", 0.75, 0.25, 0.3272], ["C", 0.05, 0.35, 0.3272], ["C", 0.95, 0.65, 0.3272], ["C", 0.25, 0.75, 0.3272], ["Si", 0.0, 0.0, 0.2908], ["Si", 0.3, 0.1, 0.2908], ["Si", 0.2, 0.4, 0.2908], ["Si", 0.5, 0.5, 0.2908], ["Si", 0.4, 0.8, 0.2908], ["Si", 0.7, 0.9, 0.2908], ["Si", 0.6, 0.2, 0.2908], ["Si", 0.9, 0.3, 0.2908], ["Si", 0.8, 0.6, 0.2908], ["Si", 0.1, 0.7, 0.2908], ["C", 0.25, 0.25, 0.2545], ["C", 0.35, 0.95, 0.2545], ["C", 0.45, 0.65, 0.2545], ["C", 0.55, 0.35, 0.2545], ["C", 0.65, 0.05, 0.2545], ["C", 0.75, 0.75, 0.2545], ["C", 0.85, 0.45, 0.2545], ["C", 0.95, 0.15, 0.2545], ["C", 0.05, 0.85, 0.2545], ["C", 0.15, 0.55, 0.2545], ["Si", 0.1, 0.2, 0.2181], ["Si", 0.2, 0.9, 0.2181], ["Si", 0.3, 0.6, 0.2181], ["Si", 0.4, 0.3, 0.2181], ["Si", 0.5, 1.0, 0.2181], ["Si", 0.6, 0.7, 0.2181], ["Si", 0.7, 0.4, 0.2181], ["Si", 0.8, 0.1, 0.2181], ["Si", 0.9, 0.8, 0.2181], ["Si", 1.0, 0.5, 0.2181], ["C", 0.15, 0.05, 0.1818], ["C", 0.45, 0.15, 0.1818], ["C", 0.35, 0.45, 0.1818], ["C", 0.65, 0.55, 0.1818], ["C", 0.55, 0.85, 0.1818], ["C", 0.85, 0.95, 0.1818], ["C", 0.75, 0.25, 0.1818], ["C", 0.05, 0.35, 0.1818], ["C", 0.95, 0.65, 0.1818], ["C", 0.25, 0.75, 0.1818], ["Si", 0.0, 0.0, 0.1454], ["Si", 0.3, 0.1, 0.1454], ["Si", 0.2, 0.4, 0.1454], ["Si", 0.5, 0.5, 0.1454], ["Si", 0.4, 0.8, 0.1454], ["Si", 0.7, 0.9, 0.1454], ["Si", 0.6, 0.2, 0.1454], ["Si", 0.9, 0.3, 0.1454], ["Si", 0.8, 0.6, 0.1454], ["Si", 0.1, 0.7, 0.1454], ["C", 0.25, 0.25, 0.1091], ["C", 0.35, 0.95, 0.1091], ["C", 0.45, 0.65, 0.1091], ["C", 0.55, 0.35, 0.1091], ["C", 0.65, 0.05, 0.1091], ["C", 0.75, 0.75, 0.1091], ["C", 0.85, 0.45, 0.1091], ["C", 0.95, 0.15, 0.1091], ["C", 0.05, 0.85, 0.1091], ["C", 0.15, 0.55, 0.1091], ["Si", 0.1041, 0.2018, 0.0719], ["Si", 0.2016, 0.9007, 0.0738], ["Si", 0.2991, 0.5994, 0.0735], ["Si", 0.3934, 0.3002, 0.0714], ["Si", 0.5003, 0.0002, 0.072], ["Si", 0.6061, 0.6992, 0.0717], ["Si", 0.6999, 0.4009, 0.0735], ["Si", 0.7987, 0.1019, 0.0741], ["Si", 0.8955, 0.8008, 0.0723], ["Si", 0.9984, 0.5027, 0.0732], ["C", 0.1553, 0.0474, 0.0355], ["C", 0.4413, 0.1494, 0.0335], ["C", 0.3438, 0.4518, 0.0345], ["C", 0.6532, 0.5475, 0.0352], ["C", 0.5611, 0.8502, 0.0338], ["C", 0.8482, 0.9559, 0.0368], ["C", 0.746, 0.2494, 0.0377], ["C", 0.0513, 0.3549, 0.0374], ["C", 0.9434, 0.6522, 0.0354], ["C", 0.2524, 0.7515, 0.0385], ["Si", 0.9995, 0.0026, 0.0018], ["Si", 0.3048, 0.0621, 0.9955], ["Si", 0.1828, 0.4326, 0.9975], ["Si", 0.4988, 0.5003, 0.0015], ["Si", 0.408, 0.7833, 0.0031], ["Si", 0.7022, 0.9353, 0.9977], ["Si", 0.591, 0.2177, 0.0023], ["Si", 0.9025, 0.2899, 0.004], ["Si", 0.8064, 0.5742, 0.9959], ["Si", 0.0955, 0.7168, 0.0038], ["Al", 0.5676, 0.8719, 0.7322], ["Al", 0.7945, 0.3107, 0.7627], ["Al", 0.0746, 0.9698, 0.6577], ["O", 0.25, 0.1064, 0.9448], ["O", 0.0489, 0.8574, 0.9762], ["Al", 0.2248, 0.876, 0.5674], ["Al", 0.0747, 0.7404, 0.7456], ["O", 0.3039, 0.2271, 0.8539], ["Al", 0.4646, 0.3182, 0.6762], ["O", 0.6449, 0.8518, 0.8817], ["O", 0.5474, 0.2384, 0.547], ["O", 0.4509, 0.0826, 0.7951], ["O", 0.9384, 0.2807, 0.8057], ["N", 0.6433, 0.7015, 0.7134], ["Al", 0.784, 0.0372, 0.773], ["O", 0.5652, 0.4651, 0.657], ["O", 0.8589, 0.4255, 0.9755], ["O", 0.5502, 0.846, 0.4603], ["O", 0.4349, 0.523, 0.7437], ["O", 0.9724, 0.6605, 0.4592], ["O", 0.3672, 0.9173, 0.9741], ["Al", 0.9149, 0.1555, 0.8511], ["O", 0.7169, 0.1696, 0.6263], ["O", 0.1861, 0.356, 0.7667], ["O", 0.4529, 0.6437, 0.9752], ["O", 0.263, 0.2149, 0.5012], ["O", 0.9245, 0.0086, 0.813], ["O", 0.3968, 0.5144, 0.5841], ["O", 0.1506, 0.8065, 0.7958], ["Al", 0.9021, 0.8423, 0.5256], ["O", 0.8405, 0.957, 0.5658], ["Al", 0.7118, 0.3073, 0.53], ["Al", 0.4929, 0.1981, 0.8388], ["O", 0.4938, 0.5702, 0.4937], ["Al", 0.7471, 0.6775, 0.7678], ["O", 0.3836, 0.9158, 0.732], ["Al", 0.299, 0.0765, 0.8872], ["Al", 0.784, 0.0803, 0.6764], ["O", 0.0461, 0.3492, 0.4661], ["Al", 0.4709, 0.5414, 0.8035], ["O", 0.6817, 0.1888, 0.7924], ["Al", 0.5687, 0.5347, 0.604], ["O", 0.3199, 0.4469, 0.4589], ["O", 0.126, 0.0362, 0.463], ["O", 0.4921, 0.0921, 0.8882], ["Al", 0.5441, 0.175, 0.7503], ["N", 0.7467, 0.2611, 0.4693], ["Al", 0.2452, 0.4547, 0.6146], ["O", 0.4718, 0.1601, 0.4644], ["O", 0.7607, 0.4901, 0.7535], ["O", 0.2547, 0.7417, 0.4583], ["Al", 0.3135, 0.9576, 0.7939], ["O", 0.9267, 0.7709, 0.8725], ["O", 0.9236, 0.7195, 0.7768], ["Al", 0.6796, 0.8728, 0.5892], ["Al", 0.0945, 0.2068, 0.9351], ["Al", 0.6563, 0.0274, 0.9075], ["N", 0.5381, 0.9821, 0.5692], ["Al", 0.7926, 0.7728, 0.9094], ["O", 0.1509, 0.6138, 0.7115], ["Al", 0.6091, 0.5088, 0.715], ["O", 0.0646, 0.1549, 0.8822], ["O", 0.1428, 0.5841, 0.9756], ["N", 0.8834, 0.1569, 0.7302], ["O", 0.259, 0.9267, 0.8573], ["O", 0.1716, 0.5193, 0.527], ["Al", 0.349, 0.5826, 0.5301], ["Al", 0.8643, 0.1234, 0.591], ["Al", 0.2786, 0.3746, 0.8211], ["O", 0.1441, 0.8446, 0.6219], ["O", 0.8845, 0.6621, 0.5442], ["Al", 0.058, 0.6327, 0.5566], ["O", 0.4208, 0.8053, 0.8101], ["Al", 0.972, 0.8356, 0.8219], ["N", 0.9598, 0.1512, 0.9738], ["O", 0.2984, 0.4153, 0.6708], ["O", 0.1829, 0.0713, 0.7637], ["Al", 0.1459, 0.3252, 0.5291], ["O", 0.4766, 0.3606, 0.8127], ["N", 0.6906, 0.8748, 0.7813], ["O", 0.6249, 0.6323, 0.8145], ["O", 0.8699, 0.2515, 0.5518], ["O", 0.3571, 0.7593, 0.5466], ["N", 0.3005, 0.5586, 0.8325], ["Al", 0.0522, 0.2036, 0.7641], ["O", 0.3934, 0.2083, 0.7185], ["Al", 0.2924, 0.0643, 0.7159], ["O", 0.0589, 0.8545, 0.7013], ["Al", 0.4055, 0.1231, 0.5285], ["O", 0.7656, 0.1394, 0.8815], ["Al", 0.0753, 0.6975, 0.6577], ["O", 0.7345, 0.5554, 0.4731], ["O", 0.2732, 0.0479, 0.5727], ["Al", 0.5642, 0.1411, 0.5977], ["O", 0.7677, 0.9106, 0.9481], ["O", 0.629, 0.0809, 0.9719], ["O", 0.3561, 0.9733, 0.4955], ["O", 0.6441, 0.6982, 0.6125], ["O", 0.4326, 0.209, 0.6302], ["Al", 0.2569, 0.1689, 0.6152], ["Al", 0.5931, 0.8105, 0.8276], ["O", 0.6744, 0.4697, 0.5592], ["Al", 0.4947, 0.8666, 0.523], ["O", 0.6344, 0.0428, 0.7159], ["Al", 0.7434, 0.7347, 0.6627], ["O", 0.8546, 0.9277, 0.4672], ["O", 0.737, 0.9114, 0.6483], ["O", 0.208, 0.0859, 0.6657], ["O", 0.9481, 0.0801, 0.6408], ["O", 0.6642, 0.7844, 0.5313], ["O", 0.1252, 0.5915, 0.6109], ["O", 0.6136, 0.3161, 0.7182], ["N", 0.1709, 0.3071, 0.5883], ["O", 0.0825, 0.8103, 0.5365], ["Al", 0.2628, 0.4748, 0.7259], ["O", 0.1849, 0.3492, 0.9521], ["Al", 0.7159, 0.613, 0.527], ["Al", 0.2724, 0.74, 0.8371], ["O", 0.5454, 0.3572, 0.9744], ["O", 0.9029, 0.6643, 0.6599], ["O", 0.7673, 0.6517, 0.9509]]}, "structure_after_r2scan": {"lattice_angstrom": [[8.708, 4.354, 0.0], [-4.354, 8.708, 0.0], [0.0, 0.0, 29.941]], "sites_fractional": [["Si", 0.9977, 0.994, 0.4335], ["Si", 0.2942, 0.093, 0.4518], ["Si", 0.1874, 0.3923, 0.4316], ["Si", 0.4734, 0.5046, 0.442], ["Si", 0.395, 0.8055, 0.4328], ["Si", 0.702, 0.895, 0.4344], ["Si", 0.6087, 0.2066, 0.4369], ["Si", 0.8946, 0.2979, 0.4382], ["Si", 0.8291, 0.6021, 0.4333], ["Si", 0.1112, 0.7008, 0.4308], ["C", 0.2462, 0.2402, 0.4023], ["C", 0.3478, 0.9571, 0.4014], ["C", 0.4507, 0.6503, 0.4008], ["C", 0.5492, 0.3583, 0.4034], ["C", 0.6542, 0.0499, 0.4012], ["C", 0.7548, 0.7476, 0.3997], ["C", 0.8576, 0.4474, 0.3992], ["C", 0.9449, 0.148, 0.4012], ["C", 0.051, 0.8497, 0.3975], ["C", 0.1484, 0.5468, 0.3972], ["Si", 0.1004, 0.1968, 0.3646], ["Si", 0.2033, 0.9043, 0.3635], ["Si", 0.3018, 0.5987, 0.3628], ["Si", 0.3973, 0.2987, 0.366], ["Si", 0.4981, 0.0017, 0.3649], ["Si", 0.6004, 0.6978, 0.3639], ["Si", 0.6991, 0.4026, 0.3649], ["Si", 0.7994, 0.1002, 0.3634], ["Si", 0.9016, 0.8002, 0.3621], ["Si", 0.0006, 0.4985, 0.3616], ["C", 0.15, 0.05, 0.3272], ["C", 0.45, 0.15, 0.3272], ["C", 0.35, 0.45, 0.3272], ["C", 0.65, 0.55, 0.3272], ["C", 0.55, 0.85, 0.3272], ["C", 0.85, 0.95, 0.3272], ["C", 0.75, 0.25, 0.3272], ["C", 0.05, 0.35, 0.3272], ["C", 0.95, 0.65, 0.3272], ["C", 0.25, 0.75, 0.3272], ["Si", 0.0, 0.0, 0.2908], ["Si", 0.3, 0.1, 0.2908], ["Si", 0.2, 0.4, 0.2908], ["Si", 0.5, 0.5, 0.2908], ["Si", 0.4, 0.8, 0.2908], ["Si", 0.7, 0.9, 0.2908], ["Si", 0.6, 0.2, 0.2908], ["Si", 0.9, 0.3, 0.2908], ["Si", 0.8, 0.6, 0.2908], ["Si", 0.1, 0.7, 0.2908], ["C", 0.25, 0.25, 0.2545], ["C", 0.35, 0.95, 0.2545], ["C", 0.45, 0.65, 0.2545], ["C", 0.55, 0.35, 0.2545], ["C", 0.65, 0.05, 0.2545], ["C", 0.75, 0.75, 0.2545], ["C", 0.85, 0.45, 0.2545], ["C", 0.95, 0.15, 0.2545], ["C", 0.05, 0.85, 0.2545], ["C", 0.15, 0.55, 0.2545], ["Si", 0.1, 0.2, 0.2181], ["Si", 0.2, 0.9, 0.2181], ["Si", 0.3, 0.6, 0.2181], ["Si", 0.4, 0.3, 0.2181], ["Si", 0.5, 1.0, 0.2181], ["Si", 0.6, 0.7, 0.2181], ["Si", 0.7, 0.4, 0.2181], ["Si", 0.8, 0.1, 0.2181], ["Si", 0.9, 0.8, 0.2181], ["Si", 1.0, 0.5, 0.2181], ["C", 0.15, 0.05, 0.1818], ["C", 0.45, 0.15, 0.1818], ["C", 0.35, 0.45, 0.1818], ["C", 0.65, 0.55, 0.1818], ["C", 0.55, 0.85, 0.1818], ["C", 0.85, 0.95, 0.1818], ["C", 0.75, 0.25, 0.1818], ["C", 0.05, 0.35, 0.1818], ["C", 0.95, 0.65, 0.1818], ["C", 0.25, 0.75, 0.1818], ["Si", 0.0, 0.0, 0.1454], ["Si", 0.3, 0.1, 0.1454], ["Si", 0.2, 0.4, 0.1454], ["Si", 0.5, 0.5, 0.1454], ["Si", 0.4, 0.8, 0.1454], ["Si", 0.7, 0.9, 0.1454], ["Si", 0.6, 0.2, 0.1454], ["Si", 0.9, 0.3, 0.1454], ["Si", 0.8, 0.6, 0.1454], ["Si", 0.1, 0.7, 0.1454], ["C", 0.25, 0.25, 0.1091], ["C", 0.35, 0.95, 0.1091], ["C", 0.45, 0.65, 0.1091], ["C", 0.55, 0.35, 0.1091], ["C", 0.65, 0.05, 0.1091], ["C", 0.75, 0.75, 0.1091], ["C", 0.85, 0.45, 0.1091], ["C", 0.95, 0.15, 0.1091], ["C", 0.05, 0.85, 0.1091], ["C", 0.15, 0.55, 0.1091], ["Si", 0.104, 0.2017, 0.0717], ["Si", 0.2016, 0.9006, 0.0735], ["Si", 0.2987, 0.5993, 0.0731], ["Si", 0.3935, 0.3002, 0.0712], ["Si", 0.5002, 0.0002, 0.0717], ["Si", 0.6059, 0.6994, 0.0717], ["Si", 0.7001, 0.4007, 0.0732], ["Si", 0.7986, 0.1017, 0.0738], ["Si", 0.8955, 0.8006, 0.0721], ["Si", 0.9986, 0.5021, 0.0729], ["C", 0.155, 0.0473, 0.0354], ["C", 0.441, 0.1493, 0.0335], ["C", 0.3434, 0.4515, 0.0344], ["C", 0.6528, 0.5476, 0.0353], ["C", 0.5607, 0.8502, 0.034], ["C", 0.8474, 0.9553, 0.0366], ["C", 0.7457, 0.249, 0.0378], ["C", 0.0511, 0.3544, 0.0373], ["C", 0.9436, 0.6517, 0.0355], ["C", 0.252, 0.7513, 0.0384], ["Si", 0.999, 0.0021, 0.0017], ["Si", 0.3044, 0.0626, 0.9955], ["Si", 0.1828, 0.4312, 0.9973], ["Si", 0.4987, 0.5004, 0.0016], ["Si", 0.4077, 0.7837, 0.0032], ["Si", 0.7013, 0.9346, 0.9975], ["Si", 0.5908, 0.2173, 0.0023], ["Si", 0.902, 0.2898, 0.0038], ["Si", 0.8059, 0.5744, 0.9962], ["Si", 0.0955, 0.7154, 0.0037], ["Al", 0.5697, 0.8645, 0.7317], ["Al", 0.7947, 0.304, 0.762], ["Al", 0.0771, 0.9614, 0.657], ["O", 0.2487, 0.1049, 0.9447], ["O", 0.0479, 0.856, 0.9765], ["Al", 0.2262, 0.8698, 0.5667], ["Al", 0.0751, 0.733, 0.745], ["O", 0.3011, 0.2224, 0.8533], ["Al", 0.4661, 0.3115, 0.6761], ["O", 0.6427, 0.8463, 0.8813], ["O", 0.5507, 0.234, 0.5462], ["O", 0.4503, 0.0764, 0.795], ["O", 0.9396, 0.2717, 0.8053], ["N", 0.6453, 0.6948, 0.7128], ["Al", 0.7828, 0.0305, 0.772], ["O", 0.567, 0.4582, 0.6567], ["O", 0.858, 0.4258, 0.9758], ["O", 0.5525, 0.8444, 0.4598], ["O", 0.4346, 0.5163, 0.743], ["O", 0.9719, 0.6597, 0.4587], ["O", 0.3675, 0.9177, 0.9743], ["Al", 0.9165, 0.1469, 0.8505], ["O", 0.7208, 0.1645, 0.6257], ["O", 0.1853, 0.3485, 0.7656], ["O", 0.4524, 0.6438, 0.9754], ["O", 0.2661, 0.2104, 0.5011], ["O", 0.9257, 0.002, 0.8116], ["O", 0.3989, 0.5084, 0.5839], ["O", 0.15, 0.8003, 0.7954], ["Al", 0.9014, 0.8356, 0.5256], ["O", 0.8438, 0.9523, 0.5657], ["Al", 0.7151, 0.3028, 0.5296], ["Al", 0.4884, 0.1926, 0.8386], ["O", 0.4958, 0.5674, 0.4938], ["Al", 0.7471, 0.6704, 0.7674], ["O", 0.3856, 0.9087, 0.7317], ["Al", 0.2932, 0.0724, 0.8867], ["Al", 0.7871, 0.075, 0.6763], ["O", 0.0477, 0.3466, 0.4657], ["Al", 0.4692, 0.5345, 0.8032], ["O", 0.6829, 0.1824, 0.7918], ["Al", 0.5708, 0.5281, 0.604], ["O", 0.3219, 0.4446, 0.4585], ["O", 0.127, 0.0352, 0.463], ["O", 0.4893, 0.0879, 0.8882], ["Al", 0.5447, 0.1686, 0.7503], ["N", 0.7487, 0.2583, 0.4687], ["Al", 0.2469, 0.4474, 0.6144], ["O", 0.4734, 0.1571, 0.4641], ["O", 0.7614, 0.4831, 0.7531], ["O", 0.254, 0.7412, 0.4575], ["Al", 0.3139, 0.9504, 0.7936], ["O", 0.925, 0.768, 0.8724], ["O", 0.924, 0.7117, 0.7762], ["Al", 0.682, 0.869, 0.589], ["Al", 0.0936, 0.2052, 0.9349], ["Al", 0.6538, 0.0231, 0.9069], ["N", 0.5413, 0.979, 0.5681], ["Al", 0.7911, 0.7705, 0.9094], ["O", 0.1507, 0.6066, 0.7107], ["Al", 0.6099, 0.5024, 0.7149], ["O", 0.0657, 0.1464, 0.8823], ["O", 0.1431, 0.5829, 0.9755], ["N", 0.8851, 0.1514, 0.7294], ["O", 0.2585, 0.9209, 0.857], ["O", 0.174, 0.5141, 0.527], ["Al", 0.3516, 0.5773, 0.5303], ["Al", 0.8693, 0.1193, 0.5908], ["Al", 0.276, 0.3697, 0.8205], ["O", 0.1459, 0.8365, 0.6209], ["O", 0.887, 0.6549, 0.5443], ["Al", 0.0602, 0.6273, 0.5566], ["O", 0.4203, 0.7993, 0.8101], ["Al", 0.9698, 0.8284, 0.8211], ["N", 0.9586, 0.1509, 0.9739], ["O", 0.2998, 0.4078, 0.6703], ["O", 0.1837, 0.0636, 0.7629], ["Al", 0.1493, 0.3198, 0.5292], ["O", 0.4746, 0.3532, 0.8116], ["N", 0.6921, 0.8667, 0.7813], ["O", 0.6238, 0.6246, 0.8139], ["O", 0.8736, 0.2459, 0.5509], ["O", 0.3592, 0.7546, 0.546], ["N", 0.2997, 0.5523, 0.832], ["Al", 0.0521, 0.195, 0.7635], ["O", 0.3954, 0.2001, 0.7177], ["Al", 0.2944, 0.0566, 0.7154], ["O", 0.0572, 0.846, 0.7003], ["Al", 0.4099, 0.1168, 0.5277], ["O", 0.767, 0.1304, 0.8806], ["Al", 0.0751, 0.6893, 0.6571], ["O", 0.7357, 0.5528, 0.4732], ["O", 0.2758, 0.0408, 0.5719], ["Al", 0.5681, 0.1375, 0.597], ["O", 0.7641, 0.9083, 0.9478], ["O", 0.6292, 0.0809, 0.9719], ["O", 0.3585, 0.968, 0.4944], ["O", 0.6437, 0.6935, 0.6114], ["O", 0.4355, 0.2024, 0.6296], ["Al", 0.2605, 0.161, 0.6146], ["Al", 0.5926, 0.8027, 0.8272], ["O", 0.677, 0.4644, 0.5592], ["Al", 0.498, 0.8614, 0.5226], ["O", 0.6385, 0.0357, 0.7164], ["Al", 0.7438, 0.7279, 0.662], ["O", 0.8549, 0.9268, 0.4668], ["O", 0.7375, 0.9055, 0.6479], ["O", 0.2122, 0.0758, 0.6647], ["O", 0.9514, 0.0726, 0.6404], ["O", 0.6704, 0.7815, 0.5305], ["O", 0.1274, 0.5838, 0.6105], ["O", 0.6147, 0.3093, 0.7179], ["N", 0.1728, 0.2994, 0.5882], ["O", 0.0833, 0.8049, 0.5358], ["Al", 0.2627, 0.4678, 0.7252], ["O", 0.184, 0.3476, 0.9519], ["Al", 0.7176, 0.6084, 0.5273], ["Al", 0.2716, 0.7331, 0.8369], ["O", 0.5452, 0.3573, 0.9749], ["O", 0.9026, 0.6573, 0.6574], ["O", 0.7666, 0.651, 0.9511]]}, "definitions": "The barrier for holes is the channel's valence edge less the insulator's, and that for electrons is the insulator's conduction edge less the channel's. By our own rule, the glass's valence edge passes over one filled level for every 20 anions, which in oxides usually puts it 0.2 to 0.7 eV under the highest, and with nitrogen can put it further. Its conduction edge passes over up to as many empty levels that are spread over fewer than ten atoms.", "run_times": ["r²SCAN and HSE06 on the channel's crystal in our DFT code (8 atoms): 9 s on 16 vCPUs (AMD EPYC).", "melt, quench and vibrations of the glass with PET-MAD, 6 runs (124 atoms): 1,336 to 3,092 s each on 4 vCPUs (AMD EPYC, Intel Xeon).", "r²SCAN relaxation of the glass in our DFT code, 6 runs (124 atoms): 96 to 401 s each on 16 vCPUs (AMD EPYC, Intel Xeon).", "levels of the glass in our DFT code, once with HSE06 and twice with dielectric-dependent PBE0, 6 runs (124 atoms): 102 to 258 s each on 16 vCPUs (AMD EPYC, Intel Xeon).", "melt and quench of the insulator on the channel with PET-MAD, 10 runs (251 atoms): 717 to 2,773 s each on 16 vCPUs (AMD EPYC, Intel Xeon).", "r²SCAN relaxation of the stack in our DFT code, 10 runs (251 atoms): 54 to 214 s each on 16 vCPUs (AMD EPYC, Intel Xeon)."]}